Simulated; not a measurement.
{"formula": "Sc3IrB7", "space_group": "Cmcm", "property": "Bader charges", "method": {"name": "r²SCAN, with Bader's analysis of the density", "program": "our DFT code", "known_error": "In our tests on over 100 crystals, our DFT code's and VASP's mean charges of an element differed by 0.01 e in the median, and by about 0.3 e at most, in perchlorates, where our DFT code's match a calculation with all the electrons."}, "notes": ["Sites are numbered by element in the order of the structure's list, and are given only where an element's atoms differ by 0.05 e or more.", "A Bader charge is not an oxidation state: in a salt it's usually smaller, and in an alloy it also counts how the atoms share the space.", "Our own script averages the atoms' charges, and gives any maximum of the density on a bond between two like atoms of a non-metal or metalloid to those atoms.", "Electrons between the atoms, as in an electride, count as an atom's unless the density has a maximum there.", "The values leave out spin–orbit coupling."], "structure": {"cell": {"a": 3.335, "b": 14.902, "c": 9.017}, "sites": [["Sc", "4c", 0, 0.2506, 0.25], ["Sc", "8f", 0, 0.1082, 0.5568], ["Ir", "4c", 0, 0.0511, 0.25], ["B", "4c", 0, 0.4435, 0.25], ["B", "8f", 0, 0.272, 0.5328], ["B", "8f", 0, 0.3657, 0.6505], ["B", "8f", 0, 0.4836, 0.5936]], "relaxed_in": "r²SCAN", "starting_structure": "a calculated one from the Alexandria database"}, "values": {"mean_charges_e": {"Sc": 1.57, "Ir": -0.45, "B": -0.61}, "charges_of_unlike_sites_e": {"B1": -0.88, "B2": -0.81, "B3": -0.46, "B4": -0.43}, "mean_basin_volumes_Å3": {"Sc": 9.9, "Ir": 15.4, "B": 9.6}}, "ground_state": {"method": "r²SCAN", "program": "our DFT code", "energy_above_hull_meV_per_atom": 51, "magnetic_order": "none"}, "run_times": {"this_property": ["Our DFT code, r²SCAN single point with Bader charges (22 atoms, 450 k-points): 19 s on 16 vCPUs (AMD EPYC)."]}}